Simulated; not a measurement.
{"formula": "Ba2Sb4SiS10", "space_group": "P4_2/mbc", "property": "electric field gradients and quadrupole couplings", "method": {"name": "r²SCAN+rVV10", "program": "dft", "known_error": "In our tests on 74 crystals, 83 quadrupole couplings of various elements lay typically 10% from the measured ones, and within 25% four times in five, though small ones can be far off."}, "notes": ["The gradients are for atoms at rest. Vzz is the tensor's principal value of largest size. A coupling is the size of eQVzz/h, for the isotope's tabulated quadrupole moment Q (Stone, IAEA, INDC(NDS)-0833, 2021). A site's number counts its element's sites in the structure's order.", "Spin–orbit coupling is left out, which can move the gradients at and beside Sb. In our tests it moved some heavy elements' by next to nothing, and Bi's in Bi₂Se₃ by over half.", "The remaining notes are on the crystal's structure and ground state.", "The gap in r²SCAN+rVV10 is typically 20 to 30% too narrow, by our tests."], "caution": "Some of these results are doubtful; see the notes after them.", "structure": {"cell": {"a": 11.35, "c": 13.509}, "sites": [["Ba", "8g", 0.2325, 0.7325, 0.25], ["Sb", "8h", 0.0349, 0.8426, 0], ["Sb", "8h", 0.1347, 0.4166, 0], ["Si", "4b", 0, 0, 0.25], ["S", "8h", 0.2294, 0.7445, 0], ["S", "16i", 0.0193, 0.1477, 0.3454], ["S", "16i", 0.0226, 0.3219, 0.1331]], "relaxed_in": "r²SCAN+rVV10", "starting_structure": "a guess, made by putting other elements into another crystal's structure, and relaxing or resizing it with learned potentials"}, "values": {"sites": {"Ba": {"Vzz_1e21_V_per_m2": -3.1, "asymmetry": 0.52, "isotope": "137Ba", "quadrupole_coupling_size_MHz": 17.7, "highest_NQR_line_MHz": 9.23}, "Sb1": {"Vzz_1e21_V_per_m2": -17.9, "asymmetry": 0.24, "Vzz_axis": "at right angles to c", "isotope": "121Sb", "quadrupole_coupling_size_MHz": 235, "highest_NQR_line_MHz": 69.8}, "Sb2": {"Vzz_1e21_V_per_m2": -26.0, "asymmetry": 0.06, "Vzz_axis": "at right angles to c", "isotope": "121Sb", "quadrupole_coupling_size_MHz": 341, "highest_NQR_line_MHz": 102}, "Si": {"Vzz_1e21_V_per_m2": -0.74, "asymmetry": 0.0}, "S1": {"Vzz_1e21_V_per_m2": -14.1, "asymmetry": 0.41, "isotope": "33S", "quadrupole_coupling_size_MHz": 23.6, "highest_NQR_line_MHz": 12.1}, "S2": {"Vzz_1e21_V_per_m2": 8.78, "asymmetry": 0.85, "isotope": "33S", "quadrupole_coupling_size_MHz": 14.7, "highest_NQR_line_MHz": 8.2}, "S3": {"Vzz_1e21_V_per_m2": -12.1, "asymmetry": 0.56, "isotope": "33S", "quadrupole_coupling_size_MHz": 20.3, "highest_NQR_line_MHz": 10.7}}}, "ground_state": {"method": "r²SCAN+rVV10", "program": "dft", "energy_above_hull_meV_per_atom": 0, "magnetic_order": "none"}, "notes_on_the_results": {"notes": ["By Löwdin's projections, Sb1's p orbital along the axis of Vzz holds 0.85 electrons, and the two across it 0.74 each on average; Sb2's p orbital along the axis of Vzz holds 0.99 electrons, and the two across it 0.73 each on average. These counts move charge from anions to cations, so they compare only between sites with like neighbours, and to about 0.03 electron. In our tests such counts followed large changes of a gradient, but not always those of about 10%.", "Where the asymmetry is near 1, Vzz's sign and axis say little."]}, "run_times": {"this_property": ["r²SCAN+rVV10 single point with electric field gradients (68 atoms, 36 k-points): 28 s on 16 vCPUs (AMD EPYC).", "r²SCAN+rVV10 single point (68 atoms, 36 k-points): 54 s on 16 vCPUs (AMD EPYC).", "Together these used 22 vCPU-minutes."]}}